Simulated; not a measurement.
{"formula": "Sc6NiSn2", "space_group": "P-62m", "property": "magnetic ordering temperature, exchange couplings and magnons", "method": {"name": "r²SCAN linear response, with a classical Monte Carlo", "program": "The DFT code and UppASD 6.0.2"}, "notes": ["The spins are turned slightly, with all the electrons free to relax, and the energy is mapped on E = −Σ J e·e over pairs of unit vectors, so a positive J favours parallel spins.", "The Curie–Weiss temperature is much rougher than an ordering temperature, and can have the wrong sign where couplings compete.", "A coupling's neighbours are the number of such pairs that an atom of its first site has, on average.", "An element's sites are numbered as they come in the structure.", "The values leave out spin–orbit coupling.", "The remaining notes are on the crystal's structure and ground state.", "r²SCAN can give a metal moments that are too large, or that the real one lacks, and can choose the wrong order."], "values": {"curie_temperature_K": 358, "mean_field_temperature_K": 462, "curie_weiss_temperature_K": 462, "model_keeps_the_order": true, "magnon_bandwidth_meV": 263, "spin_wave_stiffness_meV_Å2": 635, "exchange_stiffness_pJ_per_m": 4.9, "mean_spins_with_what_they_induce_μB": {"Sc1": 1.28}, "chief_couplings": [{"pair": "Sc1–Sc1", "distance_Å": 3.6, "neighbours": 2, "J_meV": 20.0}, {"pair": "Sc1–Sc1", "distance_Å": 4.24, "neighbours": 4, "J_meV": 10.1}, {"pair": "Sc1–Sc1", "distance_Å": 5.46, "neighbours": 2, "J_meV": -2.7}, {"pair": "Sc1–Sc1", "distance_Å": 5.56, "neighbours": 8, "J_meV": 5.0}, {"pair": "Sc1–Sc1", "distance_Å": 6.54, "neighbours": 4, "J_meV": 0.37}, {"pair": "Sc1–Sc1", "distance_Å": 7.19, "neighbours": 2, "J_meV": -1.0}]}, "structure": {"cell": {"a": 7.977, "c": 3.597}, "sites": [["Sc", "3f", 0.3949, 0, 0], ["Sc", "3g", 0.7622, 0, 0.5], ["Ni", "1a", 0, 0, 0], ["Sn", "2d", "1/3", "2/3", 0.5]], "relaxed_in": "r²SCAN", "starting_structure": "a calculated one from the Alexandria database"}, "ground_state": {"method": "r²SCAN", "program": "dft", "energy_above_hull_meV_per_atom": 15, "magnetic_order": "ferromagnetic"}, "notes_on_the_results": {"notes": ["In this calculation it is a metal. The moments on Sc2 (0.51 μB), Ni (0.17 μB) and Sn (0.11 μB) count as induced, and not as spins. Induced moments are by Hirshfeld's partitioning.", "All of one atom's couplings add up to: Sc1 +119 meV. The model fades them out between 12 and 24 Å, and each sum is of the faded ones, though the chief couplings are given whole.", "In the model this order is stable against every small turn, so no spiral, canting or other order lies lower.", "The magnons are from linear spin-wave theory without anisotropy. Their stiffness is the geometric mean of three principal values that run from 510 to 980 meV Å². The higher magnons would be broadened by the electrons' spin flips.", "The response is on a k-mesh of 686 points, with a smearing of 0.1 eV.", "A metal's distant couplings converge slowly. In our test on 142 metals of up to 16 atoms, by the force theorem, a k-mesh 1.5 times as fine, with the couplings faded out by 36 Å, changed the mean-field temperature by a median 1%. It changed those stiffnesses and magnon speeds that we would give as values by a median 3%, and one in ten by over 14%, and it reversed the order's stability against small turns in 9 of the metals."]}, "run_times": {"this_property": ["r²SCAN single point (9 atoms, 128 k-points, spin-polarised, light settings): 21 s on 4 vCPUs (AMD EPYC).", "r²SCAN single point with exchange couplings (9 atoms, 686 k-points, spin-polarised): 9.8 min on 16 vCPUs (Intel Xeon).", "UppASD, classical Heisenberg Monte Carlo temperature scan with the model's ground state and spin waves (3 spins and 1,308 couplings per cell, supercells of some thousands of spins): 5.8 min on 2 vCPUs (AMD EPYC).", "Together these used 2.8 vCPU-hours."]}}